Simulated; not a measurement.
{"formula": "Y5Pt", "space_group": "C2/m", "property": "relaxed structure and formation energy", "method": {"name": "r²SCAN", "program": "dft", "known_error": "On alloys and other crystals with few anions or none in our tests, it missed measured formation enthalpies by 0.05 eV per atom and volumes by 1.5% on average. Its competing phases and elements may have used any of our builds. Put on one zero, their energies agreed within 0.13 meV per atom in nine of ten, but about one magnetic run in fifty ended in another state."}, "notes": ["A learned potential took the relaxation's first steps, and DFT finished it. No distortion of lower symmetry was looked for, except any that an order of spins or orbitals brings, so the crystal may be unstable against one.", "The values with spin–orbit coupling rest on a further run, with no atom moved and the spins started along c. All the others leave it out.", "The hull is built from a list of measured and predicted phases of these elements, in the same method. Most of those were relaxed by a learned potential and then loosely by DFT, which in a few left the potential's cell as it was.", "In our tests the cohesive energies of 22 transition metals missed by 0.4 eV per atom on average, and a compound carries its elements' errors in proportion.", "The states at the Fermi level are averaged over about 0.1 eV.", "A label such as Y1 counts that element's sites, in the structure's order.", "The formation energy is relative to hcp Y (ferromagnetic in r²SCAN, unlike the real metal; the moments lower that metal by about 40 meV per Y atom) and fcc Pt.", "Our list of phases has no other structure of this formula, so none was compared.", "r²SCAN can give a metal moments that are too large, or that the real one lacks, and can choose the wrong order."], "values": {"formation_energy_eV_per_atom": -0.405, "energy_above_hull_meV_per_atom": 99, "cohesive_energy_eV_per_atom": 4.79, "band_gap_eV": 0.0, "states_at_fermi_level_per_eV_per_atom": 0.74, "unenhanced_sommerfeld_coefficient_mJ_per_K2_per_mol_of_atoms": 1.74, "density_g_per_cm3": 6.02, "volume_Å3_per_atom": 29.41, "magnetic_order": "ferromagnetic", "kind_of_order_is_decided_in_this_method": true, "net_moment_μB_per_formula_unit": 1.02, "formation_energy_with_spin_orbit_eV_per_atom": -0.397, "band_gap_with_spin_orbit_eV": 0.0, "states_at_fermi_level_with_spin_orbit_per_eV_per_atom": 0.74, "dimensions_of_bonding": 3, "is_polar": false, "nearest_neighbours_Å": {"Y–Pt": 2.9, "Y–Y": 3.39}, "neighbours": {"Y1": "12 Y at 3.49 to 3.76 Å", "Y2": "2 Pt at 3.13 Å and 11 Y at 3.39 to 3.83 Å", "Y3": "2 Pt at 2.90 Å (78° apart) and 10 Y at 3.39 to 3.74 Å", "Pt": "8 Y (4 at 2.90 and 4 at 3.13 Å) [cube]"}, "shortest_distances_of_other_pairs_Å": {"Pt–Pt": 3.66}, "lowest_mixture_of_other_formulas": [{"formula": "Y3Pt", "space_group": "Pnma", "share_of_atoms": 0.667, "formation_energy_eV_per_atom": -0.756, "structure_is_from": "the Materials Project"}, {"formula": "Y", "share_of_atoms": 0.333}], "energy_above_that_mixture_meV_per_atom": 99}, "structure": {"cell": {"a": 12.259, "b": 3.662, "c": 8.511, "beta": 112.56}, "sites": [["Y", "2a", 0, 0, 0], ["Y", "4i", 0.3311, 0, 0.21], ["Y", "4i", 0.3691, 0, 0.6256], ["Pt", "2c", 0, 0, 0.5]], "relaxed_in": "r²SCAN", "before_relaxation": {"source": "a calculated one from the Alexandria database", "space_group": "C2/m", "cell": {"a": 12.151, "b": 3.675, "c": 8.339, "beta": 111.53}, "sites": [["Y", "2a", 0, 0, 0], ["Y", "4i", 0.3324, 0, 0.2054], ["Y", "4i", 0.3665, 0, 0.6298], ["Pt", "2c", 0, 0, 0.5]]}}, "run_times": {"relaxation_and_ground_state": ["The learned potential PET-MAD, first guess at the structure, which DFT may not use (6 atoms): 9 s on 4 vCPUs (AMD EPYC).", "r²SCAN single point, 2 runs (6 atoms): 13 s (288 k-points, light settings) and 18 s (60 k-points, spin-polarised) on 4 vCPUs (AMD EPYC).", "r²SCAN single point, 14 runs (spin-polarised): from 9 s (6 atoms, 288 k-points, light settings) to 2.8 min (24 atoms, 72 k-points, light settings) on 16 vCPUs, summing to 10 min.", "r²SCAN relaxation, 2 runs (spin-polarised): 27 s (12 atoms, 120 k-points, 4 steps) and 74 s (6 atoms, 225 k-points, 7 steps) on 16 vCPUs (AMD EPYC).", "r²SCAN single point with band energies (6 atoms, 576 k-points, bands at 314 k-points, spin-polarised): 30 s on 16 vCPUs (AMD EPYC).", "r²SCAN single point with density of states (6 atoms, 108 k-points, 864-point k-mesh for the density of states, spin-polarised): 13 s on 16 vCPUs (AMD EPYC).", "r²SCAN+SOC single point with density of states (6 atoms, 108 k-points, 864-point k-mesh for the density of states): 39 s on 16 vCPUs (AMD EPYC).", "Together these used 3.6 vCPU-hours."]}}